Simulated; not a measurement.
{"formula": "Zr3Cu4Ge6", "space_group": "I4/mmm", "property": "orbital make-up of the electronic states", "method": {"name": "r²SCAN, with Löwdin's projections of the states", "program": "our DFT code", "known_error": "In our tests on 61 crystals, our DFT code and VASP agreed within 0.05 eV on a centre and 1 point on a share nine times in ten, but another choice of orbitals often changes a share by 10 to 60% of itself, and typically moves a centre by 0.1 eV, or by 0.3 for an early metal's d and 0.7 for a metal's p."}, "notes": ["Our DFT code projects the states on free atoms' orbitals, made orthogonal by Löwdin's method, and our own script averages over energy, so counts and shares are approximate.", "A shell's centre is the mean energy of the middle 80% of its filled states, over all its element's atoms, and its marks are the means around their 10% and 90% points. Its count includes its share of the bonds, so a formally empty shell has one too.", "Energies are from the Fermi level, and states are counted down to −12 eV, or −17 for Zr 4d, Ge 4s and Ge 4p. A shell may have gaps between its marks, so its centre is a mean and needn't be a level. Weight in a distant band can pull a mark far out, and the centre too.", "Densities of states are of both spins, and are converged to about 5%, except beside narrow peaks and in dips. Those at the Fermi level are averaged over about 0.1 eV, so beside a steep edge they take in its tail.", "The rest of the states lies in shells that aren't named, such as most elements' outer s, or in no orbital, as between the atoms. Most metals' empty p shells aren't projected on, so their neighbours' counts and shares take in part of that weight."], "structure": {"cell": {"a": 3.793, "c": 28.989}, "sites": [["Zr", "2a", 0, 0, 0], ["Zr", "4e", 0, 0, 0.3254], ["Cu", "8g", 0, 0.5, 0.091], ["Ge", "4d", 0, 0.5, 0.25], ["Ge", "4e", 0, 0, 0.1461], ["Ge", "4e", 0, 0, 0.4584]], "relaxed_in": "r²SCAN", "starting_structure": "a calculated one, made by putting other elements into a structure from the Materials Project or the Crystallography Open Database and relaxing it with the learned potential PET-OMat"}, "values": {"filled_shells": {"Zr 4d": {"electrons_per_atom": 3.2, "centre_eV": -2.45, "lower_mark_eV": -7.2, "upper_mark_eV": -0.6}, "Cu 3d": {"electrons_per_atom": 9.7, "centre_eV": -3.76, "lower_mark_eV": -4.9, "upper_mark_eV": -2.4}, "Ge 4s": {"electrons_per_atom": 1.4, "centre_eV": -9.2, "lower_mark_eV": -11.6, "upper_mark_eV": -3.9}, "Ge 4p": {"electrons_per_atom": 3.0, "centre_eV": -3.61, "lower_mark_eV": -7.4, "upper_mark_eV": -1.1}}, "states_at_the_fermi_level_per_eV_per_atom": 0.23, "mean_states_per_eV_per_atom_in_ranges_from_the_fermi_level": {"−1.5 to 0 eV": 0.41, "−0.3 to 0 eV": 0.23, "0 to 0.3 eV": 0.26, "0 to 1.5 eV": 0.31}, "shares_at_the_fermi_level_percent": {"Zr 4d": 46, "Ge 4p": 35, "Cu 3d": 10, "Ge 4s": 3, "the rest": 7}, "states_at_the_fermi_level_per_eV_per_atom_of_its_element": {"Zr 4d": 0.46, "Cu 3d": 0.073, "Ge 4s": 0.017, "Ge 4p": 0.18}}, "ground_state": {"method": "r²SCAN", "program": "our DFT code", "energy_above_hull_meV_per_atom": 17, "magnetic_order": "none"}, "notes_on_the_results": {"notes": ["Within 1.5 eV of the Fermi level the density of states, per eV and atom and averaged over about 0.1 eV, is highest (0.67) at the lower end of that range. Within 1.5 eV of the Fermi level it is lowest (0.18) at +0.60 eV."]}, "run_times": {"this_property": ["Our DFT code, r²SCAN single point with density of states (13 atoms, 10×10×10 k-mesh, 18×18×18 k-mesh for the density of states): 69 s on 16 vCPUs (AMD EPYC)."]}}